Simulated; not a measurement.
{"formula": "Cu3SbSe3", "space_group": "Pnma", "property": "the band gap in LAK, TASK, mTASK or HLE17, semilocal stand-ins for a hybrid", "method": {"name": "a meta-GGA made for gaps, starting from the crystal as relaxed in r²SCAN", "program": "VASP 6.6.1", "settings": {"functional": "TASK"}, "run_in": "TASK", "in_general": "Each meta-GGA is self-consistent on the ground state's structure and magnetic order, without spin–orbit coupling. Against measured gaps, our mean signed errors for s–p semiconductors and for insulators over 4.5 eV were: TASK +0.1 and −0.5 eV, mTASK +0.4 and +0.5, LAK −0.2 and −2.4, HLE17 −0.3 and −1.7, and r²SCAN −0.6 and −2.5. All were low for oxides with empty d shells, and TASK averaged −0.7 in oxides and fluorides. VASP gives the levels, and our own scripts find the band edges. Any check in GPAW calls Libxc through a wrapper of our own for LAK and HLE17, and makes some of its PAW files afresh."}, "structure": {"cell": {"a": 8.017, "b": 10.604, "c": 6.829}, "sites": [["Cu", "4c", 0.209, 0.25, 0.0532], ["Cu", "8d", 0.1034, 0.0508, 0.2269], ["Sb", "4c", 0.2472, 0.25, 0.6165], ["Se", "4c", 0.0089, 0.25, 0.3555], ["Se", "8d", 0.1576, 0.0598, 0.8449]], "relaxed_in": "r²SCAN", "starting_structure": "a measured one from the Crystallography Open Database"}, "values": {"band_gap_in_TASK_in_eV": 0.96, "excess_of_the_least_direct_gap_over_the_band_gap_in_TASK_in_eV": 0.19}, "notes_on_the_results": {"notes": ["Band gap in TASK, by VASP, on the structure that r²SCAN gave: 0.96 eV, indirect, from Γ to a point near k = (0, 0.22, 0.25). At their nearest, the two edges' k-points lie 0.27 Å⁻¹ apart. The least direct gap is 1.15 eV, at a point near k = (0.17, 0, 0). Here k is in the reciprocal axes of the conventional cell.", "Band gap in r²SCAN itself, by our DFT code in the ground state: 0.73 eV, indirect, from Γ to the zone-boundary point k = (0, 0.5, 0.5)."]}, "run_times": {"this_calculation": ["VASP, TASK ground state and band-edge search (28 atoms, 36 k-points): 1.9 h on 16 vCPUs (Intel Xeon)."]}}